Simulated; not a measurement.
{"material": "amorphous Ti₅₀Cu₂₉B₂₁", "nominal_atomic_percent": {"B": 21.0, "Cu": 29.0, "Ti": 50.0}, "how_its_cells_were_made": "The learned potential PET-MAD-S 1.6 cooled 6 melts of about 100 atoms (starting temperature 2900 to 3000 K) at 79 to 82 K/ps, with its pressure corrected to DFT's, to 45% of their starting temperature, and then to 300 K in a few ps. VASP, in r²SCAN at one k-point, without spin, then relaxed each glass's atoms and volume at 0 K. So fast a quench leaves more disorder than a real glass has, and the composition may really crystallise or unmix.", "cell": "Number 3 of 6. One cell's values scatter about the glass's.", "atoms_in_the_cell": {"B": 21, "Cu": 29, "Ti": 50}, "structure": {"method": "A learned potential's quench, relaxed in r²SCAN by VASP.", "cubic_cell_side_angstrom": 10.93, "positions_angstrom": {"B": [[2.31, 2.49, 5.19], [9.83, 8.35, 4.73], [4.43, 10.59, 2.29], [10.84, 6.21, 7.11], [8.98, 6.87, 10.21], [8.69, 0.94, 10.59], [10.43, 7.68, 10.68], [0.76, 0.69, 8.97], [7.67, 3.1, 2.17], [3.93, 2.69, 2.01], [7.92, 4.63, 1.49], [10.56, 9.88, 4.9], [3.65, 5.53, 5.38], [5.16, 0.06, 3.88], [9.02, 7.38, 3.61], [7.85, 7.81, 2.35], [6.16, 7.38, 2.72], [7.22, 0.36, 0.38], [3.15, 7.04, 6.13], [4.64, 10.93, 8.34], [3.8, 1.03, 1.29]], "Cu": [[5.5, 4.55, 4.81], [0.37, 4.25, 8.01], [7.24, 0.29, 4.21], [6.96, 5.37, 6.46], [2.84, 4.29, 8.93], [4.37, 8.53, 1.53], [8.43, 4.84, 10.41], [1.38, 9.46, 3.53], [4.61, 2.56, 0.08], [3.76, 3.55, 6.31], [5.86, 8.49, 10.3], [1.86, 2.2, 1.37], [1.05, 2.89, 10.03], [9.43, 10.69, 9.0], [4.99, 2.36, 4.18], [9.36, 3.87, 3.17], [6.1, 2.71, 6.35], [0.75, 5.04, 2.11], [5.5, 4.63, 10.09], [6.5, 7.79, 6.66], [4.23, 6.31, 2.07], [9.18, 5.44, 8.25], [7.32, 9.24, 8.44], [0.36, 0.56, 2.63], [3.29, 9.04, 10.0], [0.09, 2.55, 6.08], [7.41, 2.84, 4.23], [0.0, 9.17, 1.14], [0.18, 7.61, 3.02]], "Ti": [[0.67, 2.91, 3.69], [8.27, 1.55, 6.69], [5.11, 6.98, 4.72], [4.39, 8.45, 7.76], [9.32, 9.6, 2.92], [6.54, 9.69, 1.99], [2.84, 4.5, 0.66], [2.41, 10.1, 1.32], [5.63, 4.24, 2.05], [8.7, 1.09, 1.9], [4.53, 5.69, 7.5], [8.84, 6.93, 6.09], [3.99, 0.98, 5.98], [5.93, 1.43, 2.13], [9.67, 2.42, 8.94], [7.19, 8.65, 4.38], [2.4, 6.81, 3.89], [6.83, 6.56, 0.74], [2.69, 0.92, 10.09], [8.7, 9.73, 6.32], [0.88, 9.28, 9.64], [7.57, 5.71, 3.58], [2.98, 1.06, 3.36], [4.68, 2.26, 8.51], [9.56, 1.05, 4.52], [9.55, 6.4, 1.47], [3.72, 9.37, 4.59], [3.14, 4.1, 3.65], [2.0, 6.86, 8.27], [8.5, 9.11, 0.0], [9.16, 4.06, 6.07], [7.05, 0.79, 8.91], [9.86, 8.0, 8.42], [10.89, 0.63, 0.15], [0.22, 5.58, 10.1], [2.44, 10.37, 7.68], [10.78, 10.93, 7.03], [7.22, 3.68, 8.37], [5.09, 10.76, 10.75], [4.09, 6.69, 10.17], [1.7, 7.23, 0.92], [7.21, 2.67, 0.04], [10.56, 5.75, 4.42], [1.63, 5.0, 6.04], [0.78, 8.17, 6.05], [1.9, 2.13, 7.57], [10.03, 3.27, 0.88], [5.97, 10.39, 6.36], [1.51, 0.3, 5.28], [7.03, 6.72, 8.87]]}}, "density": {"method": "The volume that VASP's r²SCAN gave after the learned potential's quench.", "known_error": "Against 31 measured amorphous metals it was 3% high on average, and its root-mean-square error in a change was 9%.", "g_per_cm3": 5.68}, "resistivity": {"method": "Calculated by the Kubo–Greenwood formula, in r²SCAN without spin, by our plane-wave PAW DFT code, at 500 eV on a shifted 3×3×3 mesh. The formula's delta function is broadened to a half-width of 0.1 eV at 1/e of its height. The conductivity is averaged over the axes. The structure is VASP's relaxed one, with no thermal motion, so the temperature enters only by the Fermi function. Spin–orbit coupling, localisation beyond the cell, and a real sample's impurities, voids and surfaces are left out.", "known_error": "It narrowly missed our bar on 93 measured amorphous metals with under 40% of Mn, Fe and Co. It was about 10% low on average, and the root-mean-square error of the logarithm was 26% (32% among films), against 53% for one constant. By a split made afterwards, the 71 that are based on transition metals give 21% against 28%, with 83% of clearly different pairs in the right order, where our bar is 85%. All ten that measure over 300 µΩ cm came out at 0.4 to 0.7 of that. Only one of the 93 held nitrogen, and none was a boride or phosphide of an early transition metal.", "cautions": ["Some of these results are doubtful; see the notes after them."], "at_300_k_microohm_cm": 204.0, "at_other_broadenings_microohm_cm": {"0.05 eV": 212.0, "0.2 eV": 198.0, "0.4 eV": 193.0}, "notes_on_the_results": {"cautions": ["In this cell, the program found no broadening at which the conductivity is level at 300 K.", "The ten checked alloys that were calculated at over 200 µΩ cm came out at 0.5 to 1.4 of their measured values, and mostly too low."]}}, "density_of_states": {"method": "Our sums over the same levels, in r²SCAN without spin, by our plane-wave PAW DFT code, each broadened by exp(−x²/s²) with s = 0.15 eV, and counting both spins.", "known_error": "It wasn't checked against measurements. A measured Sommerfeld coefficient is larger than the bare one, by the electrons' coupling to vibrations and spins.", "at_the_fermi_level_per_ev_and_atom": 0.8}, "run_times": ["r²SCAN ground state and Kubo–Greenwood sums in our DFT code (100 atoms): 204 s on 16 vCPUs (AMD EPYC)."]}